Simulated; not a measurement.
{"formula": "NbRhPdAu", "space_group": "I-4m2", "property": "optical response and colour of a metal", "method": {"name": "r²SCAN", "program": "dft", "known_error": "In our tests on 21 metals, its reflectance near 633 nm missed the measured one by 4 percentage points in the median, but by 19 to 28 in copper, TiN and AuAl₂, and in an earlier test by 38 in VN."}, "notes": ["The spectrum is that of independent particles, without local fields or spin–orbit coupling. The free electrons' damping isn't calculated, but taken as 0.1 eV. The transitions between bands are smeared by 0.1 eV, and their lifetimes, which would smooth peaks and dips, are left out.", "A reflectance is a flat surface's at normal incidence, and the colour is that of its mirror reflection in daylight. They and ε are means over polarisations. The film is free-standing and has that mean ε, and the sunlight is AM1.5G. The sphere is far smaller than the wavelength, and a value for a range is a mean over photon energy. The dip is the lowest clear local minimum from 390 to 750 nm, and its place is only rough.", "r²SCAN puts the filled d bands of Au too high, so any transitions from them begin too low, in a true metal by some tenths of an eV.", "The lowest plasmon is taken as the first energy at which ε₁ rises through zero with an ε₂ under 2, or under 5 if that zero is sharp. The strongest peak of energy loss can lie far higher. Over 8 eV ε₁ often grazes zero, so the plasmon can be many eV wide, and another zero could have counted. Its energy hasn't been tested against measurement."], "values": {"unscreened_plasma_energy_of_free_electrons_eV": 4.6, "least_unscreened_plasma_energy_over_polarisations_eV": 4.33, "polarisation_of_plasmon_and_onset": "along c", "lowest_plasmon_eV": 10.31, "interband_onset_eV": null, "reflectance_percent": {"450 nm": 58, "550 nm": 54, "633 nm": 59, "650 nm": 60}, "permittivity_at_633_nm": {"ε1": 5.5, "ε2": 32}, "dip_in_reflectance": {"wavelength_nm": 530, "reflectance_percent": 53}, "interband_ε2": {"0.5 eV": 8.3, "0.75 eV": 17, "1 eV": 24, "1.25 eV": 29, "1.5 eV": 32, "2 eV": 31, "3 eV": 29, "5 eV": 8.4}, "colour_CIELAB": {"L*": 79, "a*": 4, "b*": -2, "C*": 4}, "sunlight_absorbed_by_an_opaque_piece_percent": 43, "daylight_through_a_10_nm_film_percent": 16, "width_of_hyperbolic_range_eV": 0.0, "absorption_of_a_small_sphere_in_water_um2_per_um3": {"400 to 700 nm": 8.0, "700 to 1350 nm": 3.0}, "mean_interband_ε2_from_800_to_2500_nm": 23}, "structure": {"cell": {"a": 4.02, "c": 7.732}, "sites": [["Nb", "2a", 0, 0, 0], ["Rh", "2c", 0, 0.5, 0.25], ["Pd", "2d", 0, 0.5, 0.75], ["Au", "2b", 0, 0, 0.5]], "relaxed_in": "r²SCAN", "starting_structure": "a calculated one from the Alexandria database"}, "ground_state": {"method": "r²SCAN", "program": "dft", "energy_above_hull_meV_per_atom": 30, "magnetic_order": "none"}, "notes_on_the_results": {"notes": ["The free electrons' plasma energy is 4.60 eV (4.3 across c and 5.1 along c). The plasmon is given for light polarised along c, where the crystal conducts best. That polarisation's ε₁ first rises through zero at 0.87 eV, but with an ε₂ of 19 that is too damped to count as a plasmon. The lowest zero that is sharp, or has little loss, is the plasmon at 10.31 eV.", "Up to 8 eV, the mean ε₂ of the transitions between bands has local peaks of 38 at 1.7 eV and 38 at 3.2 eV. For light polarised along c, the ε₂ of the transitions between bands is already over 1 at 0.3 eV, the lowest energy that is looked at, so no onset is given. A clear window, in which it stays under 1 just above the plasmon, is looked for only where the plasmon lies under 5 eV.", "The absorption of a small sphere of it in water has no strong, clear peak between 0.5 and 5 eV, but rises to 60 μm² per μm³ by 5 eV. The sphere's plasmon needs ε₁ near −3.5 and a small ε₂.", "From 0.62 eV to 0.86 eV, ε₁ is negative for one polarisation and positive for another, and that is the widest of several such stretches. But to count as hyperbolic it has to be larger in size than ε₂ in both, and no such range is 0.05 eV wide. Within that stretch it comes nearest at 0.70 eV, where ε is 12 + 20i across c and −14 + 24i along c."]}, "run_times": {"this_property": ["r²SCAN single point with independent-particle optics (4 atoms, 972 k-points, 486-point k-mesh for the optics, 69 bands, k·p interpolation between the k-points): 47 s on 4 vCPUs (AMD EPYC)."]}}